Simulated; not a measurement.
{"formula": "Cr3TeBr7", "space_group": "P3m1", "property": "refractive index and optical absorption", "method": {"name": "r²SCAN+U+rVV10 by independent particles, moved to HSE06's gap, without excitons, local fields, phonons or spin–orbit coupling", "program": "dft", "known_error": "We have no test on magnets, and in our tests on 54 other crystals with direct gaps over 1.2 eV, it missed the refractive index measured below the gap by 3% on average."}, "notes": ["In a magnet one shift for all transitions is crude, and those within an ion's own shell, which colour many such crystals, are missing. Its magnetic order, with its orbitals, has less symmetry than the given structure, and so adds to any difference between polarisations. Domains, or warmth, would average that part out. Local fields would lower the index and the absorption most for light polarised perpendicular to its layers. In our tests on four layered semiconductors, that index less the one within the layers was 0.2 to 0.6 too high, so a large birefringence may be half the real one, and a small one many times too small or of the wrong sign. If p, d or f levels of Te form a band edge, spin–orbit coupling mixes them, which can brighten a weak or forbidden transition, though not one that parity forbids, and can shrink the spread between polarisations.", "Spin–orbit coupling, which is left out, narrows the band gap by an estimated 0.14 eV, and may move the onsets by as much.", "The onsets share the error of HSE06's gap. In our tests on 44 magnetic insulators of 3d metals, HSE06 missed the measured gap, mostly an edge of absorption, by 0.7 eV on average, and was usually too wide.", "The remaining notes are on the crystal's structure and ground state.", "In our tests on five chlorides and bromides, the gap in r²SCAN with a U was up to 1.5 eV too narrow.", "With spin–orbit coupling a gap in r²SCAN+U+rVV10 is usually too narrow, so it needn't be nearer the real one than the gap without.", "r²SCAN+U+rVV10 can choose the wrong magnetic order, or give one to a crystal that really has none."], "caution": "Some of these results are doubtful; see the notes after them.", "structure": {"cell": {"a": 7.404, "c": 6.201}, "sites": [["Cr", "3d", 0.1677, 0.8323, 0], ["Te", "1a", 0, 0, 0.2597], ["Br", "1b", "1/3", "2/3", 0.7473], ["Br", "3d", 0.4941, 0.5059, 0.2276], ["Br", "3d", 0.8386, 0.1614, 0.7757]], "relaxed_in": "r²SCAN+U+rVV10 (U = 1 eV on Cr)", "starting_structure": "a calculated one, made by putting other elements into a structure from the Materials Project or the Crystallography Open Database and relaxing it with the learned potential PET-OMat"}, "values": {"refractive_index_at_long_wavelengths": 2.37, "electronic_permittivity": 5.59, "refractive_index_at_589_nm": 2.67, "refractive_index_at_589_nm_by_polarisation": {"across c": 2.73, "along c": 2.53}, "birefringence_at_long_wavelengths": 0.123, "birefringence_at_589_nm": 0.205, "abbe_number": null, "onset_of_direct_absorption_at_1_per_μm_eV": 2.4, "onset_above_band_gap_eV": 0.11, "onset_of_direct_absorption_at_10_per_μm_eV": 2.69, "direct_absorption_at_589_nm_per_μm": 0, "efficiency_of_an_ideal_solar_cell_0.5_μm_thick_by_direct_absorption_percent": 13.4}, "ground_state": {"method": "r²SCAN+U+rVV10", "program": "dft", "energy_above_hull_meV_per_atom": 9, "magnetic_order": "antiferromagnetic"}, "notes_on_the_results": {"notes": ["Every transition is moved up by 0.68 eV, which makes the least direct gap 2.40 eV, as in HSE06. The band gap in HSE06 is 2.29 eV, and without phonons nothing is absorbed between the two.", "The transition across r²SCAN+U+rVV10's least direct gap is weak: its Kane energy 2|p|²/m is 0.25 eV, as a mean over polarisations (0.37 across c and 0.00 along c). The first transition at that point whose mean Kane energy is 1 eV or more lies 2.32 eV higher.", "Some polarisation reaches 1 per μm at 2.40 eV, and at 2.62 eV all of them do, a spread of 0.21 eV. By axis, it is first reached at 2.40 eV across c and 2.61 eV along c.", "Up to 9 eV, the mean ε₂, smoothed by 0.1 eV, has peaks of 7.7 at 3.1 eV, 6.9 at 5.0 eV and 3.7 at 6.5 eV.", "The mean index rises by 0.4061 from 656 to 486 nm, for an Abbe number of 4.1, which doesn't count, since the crystal absorbs at or near those wavelengths.", "Sunlight (AM1.5G) offers 9.0 mA/cm² above the band gap of 2.29 eV, of which a film 500 nm thick on a mirror, with no reflection at its front, absorbs 7.3 by direct transitions. With only the radiative loss of a perfect absorber with that gap, a film's efficiency would be 13.4%.", "The order of its spins splits polarisations that the given structure makes alike, so the spread of the onsets is unsure, and the birefringence may owe something to that order.", "The remaining notes are on the crystal's structure and ground state.", "In its magnetic order, a distortion strains the crystal by up to 0.3% and shifts atoms by up to 0.01 Å, which is averaged out in the structure that is given."]}, "run_times": {"this_property": ["HSE06 single point with band energies (22 atoms, 18 k-points, bands at 8 k-points, spin-polarised): 79 s on 32 vCPUs (AMD EPYC).", "r²SCAN+U+rVV10 single point with independent-particle optics (22 atoms, 90 k-points, 45-point k-mesh for the optics, 243 bands, k·p interpolation between the k-points, spin-polarised): 2.6 min on 16 vCPUs (AMD EPYC).", "r²SCAN+U+rVV10 single point with independent-particle optics (22 atoms, 90 k-points, 1 k-point for the optics, 70 empty bands, spin-polarised): 1.8 min on 16 vCPUs (AMD EPYC).", "Together these used 1.9 vCPU-hours."]}}